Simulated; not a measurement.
{"formula": "C14H11EuN2O11", "space_group": "P-1", "property": "orbital make-up of the electronic states", "method": {"name": "r²SCAN+rVV10, with Löwdin's projections of the states", "program": "our DFT code", "known_error": "In our tests on 61 crystals, our DFT code and VASP agreed within 0.05 eV on a centre and 1 point on a share nine times in ten, but another choice of orbitals often changes a share by 10 to 60% of itself, and typically moves a centre by 0.1 eV, or by 0.3 for an early metal's d and 0.7 for a metal's p."}, "notes": ["Our DFT code projects the states on free atoms' orbitals, made orthogonal by Löwdin's method, and our own script averages over energy, so counts and shares are approximate.", "A shell's centre is the mean energy of the middle 80% of its filled states, over all its element's atoms, and its marks are the means around their 10% and 90% points. Its count includes its share of the bonds, so a formally empty shell has one too.", "What a shell has below the lowest energy that is counted, as in the 2s bands of N, O and F, is left out, so its count can be short.", "Energies are from the valence-band top, and states are counted down to −12 eV. A shell may have gaps between its marks, so its centre is a mean and needn't be a level. Weight in a distant band can pull a mark far out, and the centre too.", "The shares of the highest filled and the lowest empty state are means over any states that are degenerate with them. Those within 0.3 eV can differ, since a flatter band nearby can outweigh that state.", "The rest of the states lies in shells that aren't named, such as most elements' outer s, or in no orbital, as between the atoms. Most metals' empty p shells aren't projected on, so their neighbours' counts and shares take in part of that weight.", "The d shell of Eu is wide enough to take in part of the neighbours' states, so its weight in the filled states can be too high.", "These states are calculated without spin–orbit coupling, which would split Eu 4f.", "The remaining notes are on the crystal's structure and ground state.", "r²SCAN puts Eu's filled 4f levels too high, which narrows the gap of a compound of divalent Eu or closes it, and its volume can be 5% too small. It also binds trivalent Eu too weakly, by about 0.6 eV for each Eu atom beyond its usual error, in our test against measurement.", "Beside the open 4f shell of trivalent Ce, Eu or Yb, the gap in r²SCAN+rVV10 usually opens at the 4f levels, and was 4 to 8 times too narrow in our tests on five oxides.", "r²SCAN+rVV10 can choose the wrong magnetic order, or give one to a crystal that really has none."], "caution": "The crystal's structure or ground state is in some doubt; see the notes after the results.", "structure": {"cell": {"a": 8.987, "b": 9.254, "c": 9.188, "alpha": 85.96, "beta": 90.05, "gamma": 85.15}, "sites": [["N", "2i", 0.1243, 0.1658, 0.1656], ["N", "2i", 0.135, 0.8787, 0.724], ["H", "2i", 0.0153, 0.6636, 0.526], ["H", "2i", 0.132, 0.4026, 0.4152], ["H", "2i", 0.3031, 0.245, 0.6788], ["H", "2i", 0.3225, 0.6727, 0.0614], ["H", "2i", 0.3231, 0.5865, 0.3315], ["H", "2i", 0.3142, 0.5068, 0.5381], ["H", "2i", 0.4016, 0.3865, 0.4449], ["H", "2i", 0.4185, 0.6471, 0.9263], ["H", "2i", 0.4368, 0.024, 0.5828], ["H", "2i", 0.461, 0.883, 0.1829], ["H", "2i", 0.4926, 0.1433, 0.1002], ["Eu", "2i", 0.0903, 0.6283, 0.8489], ["C", "2i", 0.0535, 0.2663, 0.8261], ["C", "2i", 0.0532, 0.9991, 0.7588], ["C", "2i", 0.1044, 0.0275, 0.2071], ["C", "2i", 0.1172, 0.1332, 0.7549], ["C", "2i", 0.2227, 0.7788, 0.3028], ["C", "2i", 0.2282, 0.9236, 0.2226], ["C", "2i", 0.2557, 0.141, 0.6884], ["C", "2i", 0.26, 0.2062, 0.1332], ["C", "2i", 0.2715, 0.3666, 0.0988], ["C", "2i", 0.2699, 0.8868, 0.6656], ["C", "2i", 0.3309, 0.0184, 0.6372], ["C", "2i", 0.3517, 0.7449, 0.6298], ["C", "2i", 0.3669, 0.9642, 0.1768], ["C", "2i", 0.3848, 0.1074, 0.1315], ["O", "2i", 0.0363, 0.3695, 0.3866], ["O", "2i", 0.0429, 0.7493, 0.0766], ["O", "2i", 0.1081, 0.3833, 0.7859], ["O", "2i", 0.1365, 0.7595, 0.4035], ["O", "2i", 0.1473, 0.4444, 0.0741], ["O", "2i", 0.2937, 0.6294, 0.6757], ["O", "2i", 0.3143, 0.4605, 0.4446], ["O", "2i", 0.3246, 0.6796, 0.2625], ["O", "2i", 0.3235, 0.6961, 0.9565], ["O", "2i", 0.3955, 0.4141, 0.0976], ["O", "2i", 0.4682, 0.7505, 0.5571]], "relaxed_in": "r²SCAN+rVV10", "starting_structure": "a measured one from the Crystallography Open Database"}, "values": {"filled_shells": {"N 2p": {"electrons_per_atom": 3.4, "centre_eV": -3.67, "lower_mark_eV": -8.5, "upper_mark_eV": -0.9}, "H 1s": {"electrons_per_atom": 0.5, "centre_eV": -6.27, "lower_mark_eV": -9.2, "upper_mark_eV": -3.6}, "Eu 5d": {"electrons_per_atom": 1.2, "centre_eV": -3.45, "lower_mark_eV": -7.2, "upper_mark_eV": -0.9}, "Eu 4f": {"electrons_per_atom": 6.2, "centre_eV": -0.81, "lower_mark_eV": -1.5, "upper_mark_eV": -0.1}, "C 2p": {"electrons_per_atom": 2.4, "centre_eV": -5.1, "lower_mark_eV": -9.7, "upper_mark_eV": -1.1}, "O 2p": {"electrons_per_atom": 4.7, "centre_eV": -3.21, "lower_mark_eV": -7.2, "upper_mark_eV": -0.6}}, "shares_within_0.3_eV_of_the_valence_band_top_percent": {"O 2p": 39, "Eu 4f": 33, "C 2p": 21, "N 2p": 3, "Eu 5d": 1, "the rest": 3}, "shares_within_0.3_eV_of_the_conduction_band_bottom_percent": {"Eu 4f": 86, "O 2p": 10, "N 2p": 1, "C 2p": 1, "the rest": 1}, "shares_of_the_highest_filled_state_percent": {"O 2p": 43, "Eu 4f": 32, "C 2p": 17, "N 2p": 5, "Eu 5d": 1, "the rest": 3}, "shares_of_the_lowest_empty_state_percent": {"Eu 4f": 89, "O 2p": 8, "C 2p": 1, "the rest": 1}, "other_spins_edge_below_the_valence_band_top_eV": 0.12, "other_spins_edge_above_the_conduction_band_bottom_eV": 2.21, "top_and_bottom_have_opposite_spins": false}, "ground_state": {"method": "r²SCAN+rVV10", "program": "our DFT code", "energy_above_hull_meV_per_atom": 160, "magnetic_order": "ferromagnetic", "kind_of_order_is_decided_in_this_method": false}, "notes_on_the_results": {"notes": ["The remaining notes are on the crystal's structure and ground state.", "The crystal's relaxation moved far from the starting structure.", "Its volume ends 6% smaller than in the measured structure from which it began. The calculation leaves out thermal and zero-point expansion.", "Its Eu has a moment of about 6 μB, which marks it as trivalent, or nearly so. The real trivalent ion has no moment in its ground state, since its orbital moment, which is left out here, cancels its spin. r²SCAN+rVV10 also puts its one empty majority-spin 4f level at or just above the Fermi level, which closes any real gap or makes it far too narrow.", "The magnetic order is undecided, since the lowest states are too close to rank with confidence."]}, "run_times": {"this_property": ["Our DFT code, r²SCAN+rVV10 single point with density of states (78 atoms, 4×4×4 k-mesh, 252-point k-mesh for the density of states, spin-polarised): 18 min on 16 vCPUs (AMD EPYC)."]}}